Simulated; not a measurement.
{"formula": "Ta2PdS6", "space_group": "C2/m", "property": "point defect", "of": {"defect": "interstitial Pd"}, "method": {"name": "HSE06 supercell at one k-point, with the atoms held where r²SCAN+rVV10 left them after a search in PBEsol, and corrected for its size", "program": "VASP 6.6.1, with our DFT code for the band gap and the permittivities, our DFT code for the step to the valence-band top, our DFT code for the search for higher spins, and pydefect 0.10.1 for the correction", "known_error": "This sort of defect wasn't checked systematically, but donors' levels deeper than 0.1 eV were 0.3 eV from measured ones on average, and anion vacancies' 0.5 eV; those tests had no host whose gap r²SCAN closes. Any check of this hybrid's levels against measurement, here or in the notes, used r²SCAN's step from the supercell's highest filled level to the valence-band top. None was repeated with the hybrid's own step, which is used here. That step is calculated in our DFT code, and is taken to be the same in VASP."}, "notes": ["Charges from +4 to 0 were calculated, in a supercell of 54 atoms whose images lie 9.8 Å apart. There, at one mean-value k-point, away from Γ, VASP relaxed nine defect structures with PBEsol, and then, with r²SCAN+rVV10, the best at each charge that the defect held. A relaxation stops, often at its first step in the second functional, once it is predicted to gain under 4 meV more in the first or 8 meV in the second, and that gain is counted. One that runs out of steps may have up to 50 meV left. The size correction (after Kumagai and Oba) uses a static permittivity of 6 to 62 by axis, from our DFT code's perturbation theory with r²SCAN. That functional gives this crystal next to no gap, so the permittivity is a rough one, from a coarse k-mesh that avoids the points of high symmetry, and with the response to a field in HSE06.", "The values leave out spin–orbit coupling."], "caution": "Some of these results are doubtful; see the notes after them.", "values": {"host_band_gap_eV": 0.3, "stable_charges": [2, 1, 0], "further_charges_may_be_stable": true, "transition_levels": [{"charges": "+2/+1", "above_valence_band_eV": 0.23, "below_conduction_band_eV": 0.08}, {"charges": "+1/0", "above_valence_band_eV": null, "below_conduction_band_eV": null}]}, "structure": {"cell": {"a": 11.893, "b": 3.278, "c": 9.992, "beta": 115.71}, "sites": [["Pd", "2a", 0, 0, 0], ["Ta", "4i", 0.3151, 0, 0.7059], ["S", "4i", 0.0128, 0, 0.241], ["S", "4i", 0.2172, 0, 0.1277], ["S", "4i", 0.3397, 0, 0.4592]], "relaxed_in": "r²SCAN+rVV10", "starting_structure": "a measured one from the Crystallography Open Database"}, "ground_state": {"method": "r²SCAN+rVV10", "program": "our DFT code", "energy_above_hull_meV_per_atom": 0, "magnetic_order": "none"}, "notes_on_the_results": {"notes": ["VASP then ran HSE06 on three of the defect's structures and on the perfect cell, with the atoms held. Those are the states that were stable in r²SCAN or might become so, with any other spin that lay lowest in PBEsol but that neither of the two could hold, and the hybrid hasn't tested any other charge. The valence-band top is the perfect cell's highest level, moved by HSE06's own step from its k-point to the true top, and the gap of 0.3 eV is HSE06's by our DFT code. The step from the perfect cell's highest filled level to the valence-band top is 0.70 eV, by two HSE06 runs in our DFT code on r²SCAN+rVV10's structures: the perfect supercell at its one k-point, and the crystal's own cell on a k-mesh. Having only one k-point shifts that level, usually downwards through the exact exchange, and counting the step from it cancels that error.", "As the Fermi level rises through the gap, the defect's charge goes from +2 to +1, then 0. (+2/+1) lies 0.23 eV above the valence-band top and 0.08 eV below the conduction-band bottom. (+1/0) isn't settled: at a charge of 0, a further electron may well be held like the one before it, but this method can't show by how much. It isn't known whether the defect can turn negative.", "Counting from the valence-band top, the study from r²SCAN+rVV10's energies, in the same gap, has (+2/+1) shallow, about 0.07 eV from the conduction-band bottom by a hydrogen-like model; (+1/0) shallow, about 0.017 eV from the conduction-band bottom by a hydrogen-like model.", "At a charge of +2, it has 6 S at 2.39 to 2.68 Å. At a charge of +1, with one unpaired electron and 53% of the atoms' spin on one Pd, it has 6 S at 2.42 to 2.66 Å.", "Where a closed shell's last filled and first empty orbitals lay close in energy and were at least partly localised, our DFT code relaxed it in r²SCAN+rVV10 both without spin and as a triplet. For the charge of 0, where they lay 0.13 eV apart, the triplet puts an electron into the conduction band, and so isn't counted as a state of the defect; its total energy is 0.04 eV lower than the closed shell's. With the true, wider gap the defect might hold such a triplet, so the spin at 0 is unsure in r²SCAN+rVV10. Our DFT code then ran HSE06 on both spins, each held at its own structure in r²SCAN+rVV10. In HSE06 the triplet at 0 puts a carrier into a band. At the closed shell's structure instead, the triplet puts a carrier into a band. No state with opposed spins and no net moment was sought.", "Where Pd has a partly filled d or f shell, its levels are less sure, since its structures and spins come from semilocal functionals, and a hybrid too can misplace such a shell. That near the valence-band top, and at so high a charge, (+2/+1) may not lie in the gap at all, given the error of the correction for the cell's size.", "These further numbers aren't settled. By HSE06's own states, at +2, +1 and 0, (+1/0) lies 0.39 eV inside the conduction band. The energy of so spread an electron depends on the cell. At its one k-point, the perfect crystal's lowest empty level lies 0.45 eV above the conduction-band bottom, and the electron gains up to 0.12 eV by exchange with itself.", "Each charge's spin was chosen at a k-point that splits degenerate levels, and in PBEsol unless another came close there or a triplet was run as above, so a higher one may be the true one. Only its likeliest places were calculated, so a lower one may have been missed. Only the nearest neighbours are listed, so longer bonds may be left out.", "The remaining notes are on the crystal's structure and ground state.", "The ground state's bands, in r²SCAN+rVV10, touch or overlap only slightly, and that functional can close a real gap."]}, "run_times": {"this_property": ["Our DFT code, r²SCAN single point (9 atoms, 54 k-points): 6 s on 4 vCPUs (AMD EPYC).", "Our DFT code, r²SCAN single point (9 atoms, 525 k-points): 9 s on 16 vCPUs (AMD EPYC).", "Our DFT code, r²SCAN single point with band energies, 3 runs (9 atoms, 288 k-points): from 7 s (bands at 63 k-points) to 29 s (bands at 1,215 k-points) on 16 vCPUs, summing to 50 s.", "Our DFT code, r²SCAN single point with band energies (9 atoms, 288 k-points, bands at 25 k-points): 15 s on 4 vCPUs (AMD EPYC).", "Our DFT code, HSE06 single point with band energies, 3 runs (9 atoms, 108 k-points): from 2.1 min (bands at 6 k-points) to 2.4 min (bands at 11 k-points) on 16 vCPUs (AMD EPYC), summing to 6.8 min.", "Our DFT code, HSE06 single point (9 atoms, 108 k-points): 93 s on 16 vCPUs (AMD EPYC).", "Our DFT code, r²SCAN single point with band energies (9 atoms, 108 k-points, bands at 4 k-points): 9 s on 4 vCPUs (AMD EPYC).", "Our DFT code, r²SCAN DFPT permittivity and Born charges with their ground state, stopped by an error (9 atoms, 54 k-points): 70 s on 16 vCPUs (AMD EPYC).", "Our DFT code, HSE06 DFPT permittivity and Born charges with their ground state (9 atoms, 54 k-points): 29 min on 16 vCPUs (AMD EPYC).", "Our DFT code, r²SCAN DFPT Γ-point phonons with their ground state (9 atoms, 54 k-points): 3.5 min on 16 vCPUs (AMD EPYC).", "pydefect, finite-size charge corrections, 11 runs: 2 to 3 s each on 4 vCPUs, summing to 26 s.", "Our DFT code, r²SCAN+rVV10 relaxation of a supercell's atoms, to compare its spins, 2 runs (55 atoms, 1 k-point): 2.0 min (2 steps) and 4.8 min (spin-polarised, 3 steps) on 4 vCPUs (Intel Xeon).", "Our DFT code, HSE06 single point of a supercell, to compare its spins, 3 runs (55 atoms, 1 k-point): from 1.9 min to 3.5 min (spin-polarised) on 4 vCPUs (Intel Xeon), summing to 8.9 min.", "Our DFT code, HSE06 single point of the perfect supercell for the step to the valence-band top (54 atoms, 1 k-point): 24 s on 16 vCPUs (Intel Xeon).", "Our DFT code, HSE06 single point with band edges for the step to the valence-band top (9 atoms, 120 k-points): 39 s on 16 vCPUs (Intel Xeon).", "Its runs, timed or not, include those on the perfect crystal, and the semilocal search for the defect's structures."]}}